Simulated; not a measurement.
{"film": "fluorosilicate glass (SiOF) with 7% F", "guest": "Ni", "charge": "0", "method": "Plane-wave PAW DFT in our DFT code, at Γ, in fixed periodic cells with one added atom of the guest. Many starts were proposed by a learned potential, and r²SCAN found every structure here, with a cutoff of 330 eV, coarse grids and a held total spin. Energies are single points at those structures, with a free spin and the program's search for lower electronic states, in r²SCAN, r²SCAN+rVV10 and PBEsol at 570 eV, and in HSE06 and DD-PBE0 at 510 eV. (The cutoffs are smooth, and the program's warnings quote their upper ends, 10% higher.) Another method may prefer another site, spin or path than r²SCAN's. DD-PBE0 is PBE0 with 1/ε∞ of exact exchange, here 0.48. A full shell with a wide gap was tested for a magnetic state only in r²SCAN. There is no spin–orbit coupling, and no thermal or zero-point term. A cell's highest filled and lowest empty Kohn–Sham levels are given where they lie at the guest, shifted for its images, which can put them outside the gap.", "cells": "The film is modelled by 5 periodic cells, with no surface, which were chosen from 12 for a low energy and a wide gap. Each was built from chosen groups, with no dangling bond, by Wooten, Winer and Weaire's bond switching on our own rough springs, at a chosen 2.1 g/cm³, so its chemistry is assumed, and a deposited film has more defects. The learned potential PET-MAD-S 1.6 then relaxed each, with or without a brief anneal, and kept whichever of 50 or more local disturbances lowered it, and r²SCAN+rVV10 relaxed it to zero stress. This record uses 3 of them.", "check_against_measurements": "This film and charge haven't been checked. In the method's main check, which it missed, singly charged ions' barriers in SiO₂ and As₂Se₃ were about a quarter too low. Six looser comparisons were from 56% too low to 31% too high, and four disputed or doubtful measurements were missed by factors of 2 to 9.", "known_errors": "Cells' barriers scatter by a median 21% of their mean. A missed chain leaves a barrier too high, and a missed site too low. Searched twice as hard from another seed, 11 barriers under 2.8 eV moved by a mean of 7% (37% at worst). Higher ones are usually too high: 11 moved by a mean of 12% (39% at worst), mostly downwards. The RPA, at r²SCAN's structures, differed from 113 full shells' barriers by a mean of 4%, and VASP's r²SCAN from 14 barriers by 1%. In cells four times as large, 9 barriers at charge +1 moved by a mean of 1.4%, and 3 other saddles weren't found again. Real films have rarer and deeper traps, and other defects, than a few small cells do.", "film_alone": {"atoms_in_a_cell": {"Si": 36, "F": 8, "O": 68}, "density_g_per_cm3": 2.2, "r²SCAN_permittivity_at_Γ_as_a_median_of_three_cells": {"static": 3.58, "optical": 2.07}, "gap_at_Γ_eV": {"r²SCAN": 6.57, "r²SCAN+rVV10": 6.45, "PBEsol": 5.86, "HSE06": 7.68, "DD-PBE0": 10.86}}, "definitions": "A cell's barrier is the highest top on the lowest chain of hops found that takes the guest from its lowest site to a site at least 10 Å away, and counts from the lowest site. The search, in r²SCAN, pulled the guest from the low sites in many directions, ran elastic bands between some of them, converged the saddles that mattered, and relaxed to both sides of each. The other methods were run only at the first site and r²SCAN's one or two highest tops, so they can miss their own highest. It's that atom's own barrier, with no field and no other defect. The charge is the whole cell's, and the barrier has no correction for its images. The film's strain energy is that of its atoms as they stand, with the guest taken away, over the untouched film. Its lasting change compares the last site with the first, each emptied and relaxed. Two of the film's atoms count as bonded up to 0.33 Å over their covalent radii's sum, unless both are Si, Ge, B or P and they share two or more N, O or C neighbours. A bond is listed as broken or made only if their distance also changes by over 0.5 Å, and a metal's contacts with metals, Si or Ge aren't listed.", "this_charge's_mean_energy_over_the_stablest_at_mid-gap_eV": {"r²SCAN": 0.88, "HSE06": 1.6}, "mean_barrier_eV": {"r²SCAN": 1.17, "r²SCAN+rVV10": 1.16, "PBEsol": 1.08, "HSE06": 1.12, "DD-PBE0": 1.05}, "methods_spread_percent_of_r²SCAN's": 10, "methods_agree_on_the_cells'_order": false, "rates": {"about": "log₁₀ of the rate a second of such a move, from each method's mean barrier, with an assumed prefactor of 10¹³ a second, no field, and the film and the charge unchanged. An error of 0.2 eV is 1.5 powers of ten at 400 °C.", "100 °C": {"r²SCAN": -2.8, "r²SCAN+rVV10": -2.7, "PBEsol": -1.6, "HSE06": -2.1, "DD-PBE0": -1.2, "r²SCAN's_slowest_and_fastest_cells": [-3.8, -2.1]}, "400 °C": {"r²SCAN": 4.2, "r²SCAN+rVV10": 4.3, "PBEsol": 4.9, "HSE06": 4.6, "DD-PBE0": 5.1, "r²SCAN's_slowest_and_fastest_cells": [3.7, 4.6]}}, "by_cell": {"cell 1": {"search": "169 pulls and 9 bands met 132 sites and 30 converged saddles, in 6,215 force calls, of which the last 3,783 gained little or nothing.", "barrier_eV": {"r²SCAN": 1.12, "r²SCAN+rVV10": 1.13, "PBEsol": 1.09, "HSE06": 1.05, "DD-PBE0": 0.95}, "r²SCAN": {"lowest_site": {"film's_bonds_changed": "none", "neighbours_Å": "O 1.86, O 1.86", "guest's_Bader_charge_e": 0.13, "cell's_moment_μB": 0, "highest_filled_level": {"over_the_film's_valence_edge_eV": 4.96, "share_on_the_guest": 0.96}, "film's_strain_energy_eV": 0.31, "atoms_within_3.6_Å_of_the_guest_xyz": "O -1.24 0.21 -1.37; O 1.21 -0.35 1.37; Si -2.11 -1.19 -1.17; Si 1.64 -1.96 1.32; O -1.26 -2.54 -1.14; Si 2.02 0.87 2.18; Si -1.21 1.39 -2.52; O 0.57 -3.00 0.74; F -3.09 -1.04 0.05; O 2.00 2.24 1.36; O -0.45 2.69 -2.00"}, "highest_top": {"distance_from_the_lowest_site_Å": 1.8, "film's_bonds_changed_since_then": "none", "neighbours_Å": "O 1.85", "guest's_Bader_charge_e": 0.17, "cell's_moment_μB": 0.0, "guest's_Hirshfeld_moment_μB": 0.21, "highest_filled_level": {"over_the_film's_valence_edge_eV": 4.59, "share_on_the_guest": 0.87}, "lowest_empty_level": {"over_the_film's_valence_edge_eV": 5.7, "share_on_the_guest": 0.48}, "film's_strain_energy_eV": 0.74, "atoms_within_3.6_Å_of_the_guest_xyz": "O -0.45 0.07 1.80; Si -0.02 -1.61 1.71; O 1.46 -2.03 1.17; O 2.19 0.39 -1.70; Si 0.44 1.20 2.63; O 0.14 1.81 -2.47; Si 1.65 1.91 -1.91; O -1.14 -2.68 1.25; O 0.42 2.59 1.84; O -3.02 0.48 -0.97; O 1.70 2.68 -0.50; O 1.95 0.64 2.77; O -0.04 -0.51 -3.54"}, "hops": [{"top_eV": 1.12, "neighbours_at_the_top_Å": "O 1.85", "next_site_eV": 0.13, "neighbours_there_Å": "O 1.83, O 1.91, Si 2.16", "guest_moves_Å": 3.4, "film's_largest_move_Å": 0.5, "lesser_sites_passed": 1}, {"top_eV": 1.03, "neighbours_at_the_top_Å": "O 1.97, O 2.17, O 2.29, Si 2.38", "next_site_eV": 0.18, "neighbours_there_Å": "O 1.82, O 1.99, Si 2.17, O 2.43", "guest_moves_Å": 2.7, "film's_largest_move_Å": 1.1, "lesser_sites_passed": 2}, {"top_eV": 0.88, "neighbours_at_the_top_Å": "O 1.84, Si 2.23, O 2.46", "next_site_eV": 0.54, "neighbours_there_Å": "O 1.91, O 1.98, Si 2.25, Si 2.37", "guest_moves_Å": 2.1, "film's_largest_move_Å": 0.7, "lesser_sites_passed": 1}, {"top_eV": 1.02, "neighbours_at_the_top_Å": "O 1.85", "next_site_eV": 0.01, "neighbours_there_Å": "O 1.84, O 1.91", "guest_moves_Å": 3.2, "film's_largest_move_Å": 0.5, "lesser_sites_passed": 2}, {"top_eV": 0.86, "neighbours_at_the_top_Å": "O 1.86, Si 2.21, O 2.27, O 2.41", "next_site_eV": 0.24, "neighbours_there_Å": "O 1.84, O 1.91, Si 2.15", "guest_moves_Å": 1.7, "film's_largest_move_Å": 0.6}, {"top_eV": 0.78, "neighbours_at_the_top_Å": "O 1.78, Si 2.12, O 2.26, O 2.32", "next_site_eV": 0.11, "neighbours_there_Å": "O 1.75, O 1.94, Si 2.15, O 2.35", "guest_moves_Å": 2.4, "film's_largest_move_Å": 1.3, "lesser_sites_passed": 2}], "film's_bonds_changed_at_the_end": {"broken": {"Si–O": 1}}, "lasting_change_in_the_film_eV": 0.0}}, "cell 2": {"search": "287 pulls and 9 bands met 174 sites and 39 converged saddles, in 8,991 force calls, of which the last 3,800 gained little or nothing.", "barrier_eV": {"r²SCAN": 1.16, "r²SCAN+rVV10": 1.13, "PBEsol": 0.95, "HSE06": 1.1, "DD-PBE0": 1.11}, "r²SCAN": {"lowest_site": {"film's_bonds_changed": "none", "neighbours_Å": "O 1.81, F 1.92, Si 2.15, O 2.38", "guest's_Bader_charge_e": 0.18, "cell's_moment_μB": 0, "highest_filled_level": {"over_the_film's_valence_edge_eV": 3.51, "share_on_the_guest": 0.93}, "lowest_empty_level": {"over_the_film's_valence_edge_eV": 6.01, "share_on_the_guest": 0.44}, "film's_strain_energy_eV": 2.46, "atoms_within_3.6_Å_of_the_guest_xyz": "O -0.30 -0.29 -1.76; F 0.39 -0.15 1.87; Si -0.84 -1.81 -0.80; O 1.45 1.83 0.46; F 0.38 -2.75 -1.24; O -1.42 -2.65 0.55; O 3.07 -0.29 0.20; Si -0.57 0.78 -2.94; Si 2.89 1.27 -0.13; Si -0.68 -0.26 3.09; O -1.99 -0.98 2.53; O -1.38 2.07 -2.40; O -2.05 -2.15 -1.87"}, "highest_top": {"distance_from_the_lowest_site_Å": 7.4, "film's_bonds_changed_since_then": "none", "neighbours_Å": "O 1.85, Si 2.27, O 2.46", "guest's_Bader_charge_e": 0.19, "cell's_moment_μB": 0, "highest_filled_level": {"over_the_film's_valence_edge_eV": 4.11, "share_on_the_guest": 0.93}, "lowest_empty_level": {"over_the_film's_valence_edge_eV": 5.87, "share_on_the_guest": 0.45}, "film's_strain_energy_eV": 1.69, "atoms_within_3.6_Å_of_the_guest_xyz": "O -0.40 -0.57 -1.71; Si 0.90 -1.67 -1.26; O -1.18 0.43 2.11; O 0.79 1.85 1.48; O -1.01 1.94 -1.35; Si -0.71 0.83 -2.49; O 1.39 -2.54 0.08; O -0.51 -2.13 1.97; Si 1.07 -2.35 1.65; Si -0.48 1.85 2.49; O 1.87 -1.09 2.31; O 2.24 -1.18 -2.04; Si 2.28 2.18 0.92; Si -1.36 -1.04 2.81; F 2.13 2.59 -0.58; O 3.18 0.85 1.04"}, "hops": [{"top_eV": 1.11, "neighbours_at_the_top_Å": "O 1.90, O 2.16, O 2.26, Si 2.33", "next_site_eV": 0.4, "neighbours_there_Å": "O 1.93, O 1.95, Si 2.31", "guest_moves_Å": 3.9, "film's_largest_move_Å": 0.7, "lesser_sites_passed": 3}, {"top_eV": 0.87, "neighbours_at_the_top_Å": "O 1.85, O 2.46, O 2.48", "next_site_eV": 0.04, "neighbours_there_Å": "O 1.83, O 1.92, Si 2.13", "guest_moves_Å": 1.6, "film's_largest_move_Å": 0.7}, {"top_eV": 1.06, "neighbours_at_the_top_Å": "O 1.84, O 2.03", "next_site_eV": 0.39, "neighbours_there_Å": "O 1.86, O 1.98, Si 2.15", "guest_moves_Å": 1.4, "film's_largest_move_Å": 0.9, "lesser_sites_passed": 1}, {"top_eV": 1.08, "neighbours_at_the_top_Å": "O 1.79, Si 2.21", "next_site_eV": 0.55, "neighbours_there_Å": "O 1.84, O 2.02, Si 2.29", "guest_moves_Å": 3.3, "film's_largest_move_Å": 1.0, "lesser_sites_passed": 2}, {"top_eV": 1.16, "neighbours_at_the_top_Å": "O 1.85, Si 2.27, O 2.46", "next_site_eV": 0.13, "neighbours_there_Å": "O 1.83, O 1.90", "guest_moves_Å": 3.9, "film's_largest_move_Å": 0.6, "lesser_sites_passed": 3}, {"top_eV": 0.68, "neighbours_at_the_top_Å": "O 1.81, Si 2.18, O 2.32", "next_site_eV": 0.31, "neighbours_there_Å": "O 1.79, F 1.94, Si 2.17", "guest_moves_Å": 1.5, "film's_largest_move_Å": 0.7}], "film's_bonds_changed_at_the_end": "none", "lasting_change_in_the_film_eV": 0.0}}, "cell 3": {"search": "241 pulls and 17 bands met 145 sites and 46 converged saddles, in 9,305 force calls, of which the last 4,072 gained little or nothing.", "barrier_eV": {"r²SCAN": 1.24, "r²SCAN+rVV10": 1.23, "PBEsol": 1.2, "HSE06": 1.21, "DD-PBE0": 1.09}, "r²SCAN": {"lowest_site": {"film's_bonds_changed": "none", "neighbours_Å": "O 1.81, O 1.91, Si 2.19", "guest's_Bader_charge_e": 0.15, "cell's_moment_μB": 0, "highest_filled_level": {"over_the_film's_valence_edge_eV": 3.52, "share_on_the_guest": 0.92}, "lowest_empty_level": {"over_the_film's_valence_edge_eV": 6.17, "share_on_the_guest": 0.39}, "film's_strain_energy_eV": 2.02, "atoms_within_3.6_Å_of_the_guest_xyz": "O -0.20 -0.94 1.53; O 0.38 1.13 -1.49; Si 1.57 -0.55 1.43; Si 0.19 2.66 -0.88; O -2.38 1.11 1.04; Si 1.35 0.42 -2.65; O 2.96 -0.01 0.68; O 1.10 2.82 0.46; O 1.60 0.33 2.80; O -1.37 2.88 -0.62; O 0.54 -0.88 -3.09; Si -1.17 -1.81 2.48; O 2.78 0.14 -1.97; O 2.05 -2.09 1.78"}, "highest_top": {"distance_from_the_lowest_site_Å": 9.2, "film's_bonds_changed_since_then": "none", "neighbours_Å": "O 1.91, O 2.15, O 2.49, Si 2.59", "guest's_Bader_charge_e": 0.23, "cell's_moment_μB": 0.0, "guest's_Hirshfeld_moment_μB": 0.24, "highest_filled_level": {"over_the_film's_valence_edge_eV": 4.8, "share_on_the_guest": 0.91}, "film's_strain_energy_eV": 1.04, "atoms_within_3.6_Å_of_the_guest_xyz": "O -0.53 0.68 1.70; O -0.66 -1.04 -1.76; O 2.33 -0.63 -0.62; Si 2.47 0.75 0.28; F -1.64 -2.18 0.44; Si 0.80 0.63 2.69; Si -1.39 -2.36 -1.11; O 2.18 0.69 1.88; F 2.09 2.10 -0.47; Si -2.12 0.45 2.14; O -2.99 0.59 0.80; Si -0.05 -0.74 -3.28; O 1.53 -0.56 -3.12"}, "hops": [{"top_eV": 1.07, "neighbours_at_the_top_Å": "O 1.79, Si 2.16, O 2.45, Si 2.67", "next_site_eV": 0.39, "neighbours_there_Å": "O 1.82, O 1.93, Si 2.17", "guest_moves_Å": 3.6, "film's_largest_move_Å": 0.8, "lesser_sites_passed": 3}, {"top_eV": 1.2, "neighbours_at_the_top_Å": "O 1.85", "next_site_eV": 0.48, "neighbours_there_Å": "O 1.87, O 2.03, Si 2.24", "guest_moves_Å": 1.7, "film's_largest_move_Å": 0.6, "lesser_sites_passed": 1}, {"top_eV": 1.22, "neighbours_at_the_top_Å": "O 1.85, Si 2.27", "next_site_eV": 0.23, "neighbours_there_Å": "O 1.82, O 1.91, Si 2.20", "guest_moves_Å": 2.9, "film's_largest_move_Å": 1.2, "lesser_sites_passed": 1}, {"top_eV": 1.12, "neighbours_at_the_top_Å": "F 1.97, O 1.98, Si 2.21, O 2.41", "next_site_eV": 0.21, "neighbours_there_Å": "O 1.87, O 1.91, Si 2.13, F 2.33", "guest_moves_Å": 2.1, "film's_largest_move_Å": 1.4, "lesser_sites_passed": 1}, {"top_eV": 1.22, "neighbours_at_the_top_Å": "O 1.83, Si 2.18, O 2.43, Si 2.63", "next_site_eV": 0.57, "neighbours_there_Å": "O 1.86, O 1.91, Si 2.30", "guest_moves_Å": 2.7, "film's_largest_move_Å": 0.6, "lesser_sites_passed": 2}, {"top_eV": 1.24, "neighbours_at_the_top_Å": "O 1.91, O 2.15, O 2.49, Si 2.59", "next_site_eV": 0.17, "neighbours_there_Å": "O 1.81, O 1.92, Si 2.16", "guest_moves_Å": 2.8, "film's_largest_move_Å": 1.0, "lesser_sites_passed": 1}], "film's_bonds_changed_at_the_end": "none", "lasting_change_in_the_film_eV": 0.0}}}, "doubts": ["Some of these results are doubtful; see the notes after them."], "notes_on_the_results": {"doubts": ["At the highest top in cell 1, the state in DD-PBE0 has opposite spins on different atoms, but the structure was found without spin.", "At the lowest site in cell 2, the state in DD-PBE0 has opposite spins on different atoms, but the structure was found without spin.", "At the highest top in cell 2, the state in HSE06 and DD-PBE0 has opposite spins on different atoms, but the structure was found without spin.", "At the lowest site in cell 3, the state in DD-PBE0 has opposite spins on different atoms, but the structure was found without spin.", "At the highest top in cell 3, the state in HSE06 and DD-PBE0 has opposite spins on different atoms, but the structure was found without spin."]}, "run_times": ["further relaxations at one charge, in r²SCAN at the searches' cutoff, in our DFT code, 3 runs (113 atoms): 105 to 157 s each on one H100.", "a stretch of the search for hops, in r²SCAN at the searches' cutoff, in our DFT code, 3 runs (113 atoms): 865 to 1,275 s each on one H100.", "single points in r²SCAN, with the search for lower states, in our DFT code, 9 runs (112 to 113 atoms): 146 to 1,002 s each on 8 vCPUs (AMD EPYC, AMD EPYC 9755, Intel Xeon).", "single points in r²SCAN, then r²SCAN+rVV10, then PBEsol, with the search for lower states, in our DFT code, 9 runs (113 atoms): 260 to 937 s each on 8 vCPUs (AMD EPYC, AMD EPYC 9755, Intel Xeon).", "single points in HSE06, then DD-PBE0, with the search for lower states, in our DFT code, 6 runs (113 atoms): 45 to 57 s each on one H100.", "relaxations of the film with the guest taken out, in r²SCAN at the searches' cutoff, in our DFT code, 3 runs (112 atoms): 199 to 451 s each on 4 vCPUs (AMD EPYC 9755, Intel Xeon).", "single points in HSE06, then DD-PBE0, with the search for lower states, in our DFT code, 3 runs (113 atoms): 2,061 to 2,808 s each on 16 vCPUs (AMD EPYC 9755).", "bands that could complete a lower chain, in r²SCAN at the searches' cutoff, in our DFT code (113 atoms): 75 s on one H100."]}